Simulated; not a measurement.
{"formula": "AgCu2GaTe4", "space_group": "I-42m", "property": "electric field gradients and quadrupole couplings", "method": {"name": "r²SCAN+rVV10", "program": "dft", "known_error": "In our tests on 74 crystals, 83 quadrupole couplings of various elements lay typically 10% from the measured ones, and within 25% four times in five, though small ones can be far off."}, "notes": ["The gradients are for atoms at rest. Vzz is the tensor's principal value of largest size. A coupling is the size of eQVzz/h, for the isotope's tabulated quadrupole moment Q (Stone, IAEA, INDC(NDS)-0833, 2021).", "Spin–orbit coupling is left out, which can move the gradients at and beside Te. In our tests it moved some heavy elements' by next to nothing, and Bi's in Bi₂Se₃ by over half."], "caution": "Some of these results are doubtful; see the notes after them.", "structure": {"cell": {"a": 6.068, "c": 11.768}, "sites": [["Ag", "2a", 0, 0, 0], ["Cu", "4d", 0, 0.5, 0.25], ["Ga", "2b", 0, 0, 0.5], ["Te", "8i", 0.2434, 0.2434, 0.365]], "relaxed_in": "r²SCAN+rVV10", "starting_structure": "a calculated one from the Alexandria database"}, "values": {"sites": {"Ag": {"Vzz_1e21_V_per_m2": 1.41, "asymmetry": 0.0}, "Cu": {"Vzz_1e21_V_per_m2": -0.15, "asymmetry": 0.0, "Vzz_axis": "along c", "isotope": "63Cu", "quadrupole_coupling_size_MHz": 0.787, "highest_NQR_line_MHz": 0.394}, "Ga": {"Vzz_1e21_V_per_m2": -0.76, "asymmetry": 0.0, "isotope": "69Ga", "quadrupole_coupling_size_MHz": 3.13, "highest_NQR_line_MHz": 1.56}, "Te": {"Vzz_1e21_V_per_m2": 17.7, "asymmetry": 0.29}}}, "ground_state": {"method": "r²SCAN+rVV10", "program": "dft", "energy_above_hull_meV_per_atom": 36, "magnetic_order": "none"}, "notes_on_the_results": {"notes": ["At Cu, a coarser mesh of k-points changes the gradient by 19%.", "By Löwdin's projections, Cu's d orbitals hold 9.73 electrons, and dxy + dx²−y² − (dxz + dyz)/2 − dz² is −0.03, with z along the axis of Vzz. These counts move charge from anions to cations, so they compare only between sites with like neighbours, and to about 0.03 electron. A positive imbalance makes Vzz more positive, but uneven p orbitals, which aren't counted, often outweigh it.", "At Ag, Ga and Te, a coarser mesh of k-points may change the gradient by up to a quarter, or by 0.04 × 10²¹ V/m² where it is small."]}, "run_times": {"this_property": ["r²SCAN+rVV10 single point with electric field gradients, 2 runs (8 atoms): 23 s (864 k-points) and 26 s (2,025 k-points) on 16 vCPUs (AMD EPYC).", "r²SCAN+rVV10 single point (8 atoms, 432 k-points): 76 s on 4 vCPUs (Intel Xeon).", "Together these used 18 vCPU-minutes."]}}